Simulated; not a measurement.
{"pair": "Rb–W", "atomic_numbers": [37, 74], "series": ["Short-range repulsion between Rb and another atom", "Short-range repulsion between W and another atom"], "about": "The energy of two neutral atoms as they're pushed together, over that of the separate atoms in the same method. It sets how an ion scatters and slows in plasma etching, sputtering and implantation. Each value is that of the lowest electronic state found with the nuclei at rest. A real collision can be too fast to stay in that state, and can eject electrons, and in a solid the neighbours change the last few eV.", "method": "All-electron calculations in PySCF, spin-unrestricted, with scalar relativity (spin-free X2C), Gaussian nuclei, density fitting and no spin–orbit coupling. The basis is Dyall's uncontracted all-electron triple-zeta one, to which we added even-tempered diffuse functions, and d and f functions in its gaps. It has no counterpoise correction. Of the functionals, r²SCAN is the main one, and only ωB97M-V has a term for dispersion.", "search": "At each distance r²SCAN searched the spins and the numbers of filled σ, π, δ and φ orbitals, in the like double-zeta basis, with real orbitals and the symmetry C2v. It moved one electron at a time, tried the neighbouring distances' configurations and orbitals, and tried opposite spins on the two atoms. The other methods ranked up to twelve of its configurations within 2 eV of its lowest, in that basis. Its own lowest few and each of theirs were then run in the triple-zeta basis, where each method gives its lowest. They all start from r²SCAN's orbitals, so they can miss a state that it puts higher or lacks, as where Hartree–Fock would part the two spins further, or slide into another of the same symmetry. No solution's stability was tested, so one may be a saddle point, and too high. For each free atom, up to eight within 2 eV were run in every method. A d-block atom was also run from every high-spin filling of its s and d orbitals, and of their hybrids. Under about 100 eV, Hartree–Fock then made a like search of its own for the pair, and gives the lower of its two results. MP2 and CCSD(T) weren't run on that search's states.", "correlated_methods": "CCSD(T) is unrestricted MP2 in the triple-zeta basis, plus the difference between CCSD(T) and MP2 in the double-zeta one, without its highest empty orbitals. For the pair it's the lowest over the configurations that are lowest in r²SCAN, ωB97M-V or MP2. A run with an amplitude over 0.6 has broken down, and isn't counted, for the pair or for an atom. CCSD(T) also needs the same Hartree–Fock determinant in both bases. So under 100 eV it isn't given where a jump in the difference between their MP2 correlation energies suggests otherwise, as at about 0.2% of points. MP2 and CCSD(T) correlate the outer 35 of the 111 electrons, and are given only at distances where a gap still lies between those and the rest. In MP2 tests of four heavy pairs that freeze shallow shells, that raised the repulsion by up to 4% at 20 to 110 eV, and by up to 16% at a few eV.", "formulas": "ZBL, Kr–C and Molière aren't calculations of this pair. They're the general screened Coulomb formulas that simulators of sputtering and implantation use, with the last two on Firsov's screening length, as in SDTrimSP's manual (Mutzke et al., report IPP 2019-02).", "numerical_checks": "A sample of 89 pairs was searched again, about twice as widely. Atoms with open d shells are the hardest to search, and there is one such atom in 39 of those pairs, and two in 14. Of the sample's 1845 distances, the second search was over 0.05 eV lower at 5 (at worst by 0.08 eV, for Mg–La at 2.2 Å, or 4% of its energy of 2.11 eV), and the first at 4 (at worst by 0.12 eV, for Br–Zr at 2 Å, or 7.1% of its energy of -1.67 eV). At 24 test geometries of 12 pairs, a much finer grid, exact integrals on the same density, and dropping fewer nearly dependent functions each moved r²SCAN's repulsion by at most 0.004 eV, and at most 0.7%.", "lab_check": "This sort of pair hasn't been checked against measurements, which we have only for pairs of noble gases. Pairs of noble gases missed our check against 26 curves of 14 pairs, which were fitted to the scattering of fast beams between 1954 and 1974, and mostly come from one review (Leonas, Sov. Phys. Usp. 15, 266 (1973)). At the middles of those curves, from 0.4 to 78 eV, r²SCAN's closest approach is off by a mean 5.4% (the mark was 5%, the signed mean is +3.7% and the worst 13%), CCSD(T)'s by 5.4% and the ZBL formula's by 9.7%. In its changes between pairs, of a mean 0.61 Å, r²SCAN is off by 21% (the mark was a third), with the right sign in 219 of the 222 over 0.1 Å.", "doubts": ["All the methods lack spin–orbit coupling, which is strong in W. In rough tests of six pairs with W, Pt, Pb or Bi (smeared r²SCAN without spin, in the double-zeta basis), it raised the repulsion by 8 to 48% at 2 to 5 eV, and moved it by up to 5% near 35 eV, and by at most 0.6% over 200 eV. So the last few eV are probably too low, and the free atom's spin needn't be the real one's.", "Some of these results are doubtful; see the notes after them."], "free_atoms_in_r²SCAN": {"Rb": {"spin": 1, "highest_filled_level_eV": -2.49}, "W": {"spin": 6, "highest_filled_level_eV": -4.3}}, "energies_eV": [{"distance_Å": 0.35, "r²SCAN": 9296.6, "LDA": 9276.1, "PBE0": 9290.9, "ωB97M-V": 9295.5, "Hartree–Fock": 9300.7, "ZBL": 10254.5, "Kr–C": 9276.6, "Molière": 10569.1}, {"distance_Å": 0.4, "r²SCAN": 6373.7, "LDA": 6356.5, "PBE0": 6369.8, "ωB97M-V": 6373.6, "Hartree–Fock": 6380.7, "ZBL": 7058.2, "Kr–C": 6328.1, "Molière": 7541.8}, {"distance_Å": 0.45, "r²SCAN": 4497.9, "LDA": 4483.4, "PBE0": 4495.1, "ωB97M-V": 4497.9, "Hartree–Fock": 4505.3, "ZBL": 4995.9, "Kr–C": 4433.8, "Molière": 5495.4}, {"distance_Å": 0.5, "r²SCAN": 3209.8, "LDA": 3197.4, "PBE0": 3207.7, "ωB97M-V": 3210.0, "Hartree–Fock": 3217.1, "ZBL": 3617.1, "Kr–C": 3176.0, "Molière": 4066.2}, {"distance_Å": 0.6, "r²SCAN": 1681.4, "LDA": 1672.8, "PBE0": 1680.2, "ωB97M-V": 1681.4, "Hartree–Fock": 1685.7, "MP2": 1681.1, "CCSD(T)": 1682.3, "ZBL": 1998.4, "Kr–C": 1717.8, "Molière": 2300.3}, {"distance_Å": 0.7, "r²SCAN": 952.3, "LDA": 945.5, "PBE0": 951.7, "ωB97M-V": 952.4, "Hartree–Fock": 957.1, "MP2": 951.2, "CCSD(T)": 952.6, "ZBL": 1163.9, "Kr–C": 979.8, "Molière": 1341.5}, {"distance_Å": 0.8, "r²SCAN": 573.7, "LDA": 567.9, "PBE0": 573.4, "ωB97M-V": 574.0, "Hartree–Fock": 579.7, "MP2": 572.6, "CCSD(T)": 574.3, "ZBL": 705.0, "Kr–C": 580.6, "Molière": 799.3}, {"distance_Å": 0.9, "r²SCAN": 357.4, "LDA": 352.3, "PBE0": 357.3, "ωB97M-V": 357.7, "Hartree–Fock": 364.1, "MP2": 356.1, "CCSD(T)": 358.0, "ZBL": 440.6, "Kr–C": 353.7, "Molière": 483.9}, {"distance_Å": 1.0, "r²SCAN": 226.8, "LDA": 222.4, "PBE0": 226.9, "ωB97M-V": 227.6, "Hartree–Fock": 234.2, "MP2": 225.3, "CCSD(T)": 227.5, "ZBL": 282.6, "Kr–C": 219.9, "Molière": 296.6}, {"distance_Å": 1.1, "r²SCAN": 146.3, "LDA": 142.3, "PBE0": 146.5, "ωB97M-V": 147.0, "Hartree–Fock": 154.0, "MP2": 144.7, "CCSD(T)": 146.9, "ZBL": 185.5, "Kr–C": 138.8, "Molière": 183.7}, {"distance_Å": 1.2, "r²SCAN": 96.0, "LDA": 92.44, "PBE0": 96.14, "ωB97M-V": 96.48, "Hartree–Fock": 102.8, "MP2": 94.52, "CCSD(T)": 96.4, "ZBL": 124.3, "Kr–C": 88.61, "Molière": 114.7}, {"distance_Å": 1.3, "r²SCAN": 63.63, "LDA": 60.77, "PBE0": 63.8, "ωB97M-V": 64.12, "Hartree–Fock": 69.75, "MP2": 62.64, "CCSD(T)": 64.14, "ZBL": 84.81, "Kr–C": 57.1, "Molière": 72.1}, {"distance_Å": 1.4, "r²SCAN": 42.51, "LDA": 39.95, "PBE0": 42.66, "ωB97M-V": 42.92, "Hartree–Fock": 48.22, "MP2": 41.63, "CCSD(T)": 42.94, "ZBL": 58.87, "Kr–C": 37.06, "Molière": 45.6}, {"distance_Å": 1.5, "r²SCAN": 28.63, "LDA": 26.32, "PBE0": 28.76, "ωB97M-V": 28.87, "Hartree–Fock": 33.54, "MP2": 27.85, "CCSD(T)": 28.97, "ZBL": 41.5, "Kr–C": 24.2, "Molière": 28.99}, {"distance_Å": 1.6, "r²SCAN": 19.45, "LDA": 17.07, "PBE0": 19.32, "ωB97M-V": 19.32, "Hartree–Fock": 23.41, "MP2": 18.56, "CCSD(T)": 19.48, "ZBL": 29.66, "Kr–C": 15.88, "Molière": 18.51}, {"distance_Å": 1.8, "r²SCAN": 8.93, "LDA": 6.994, "PBE0": 8.874, "ωB97M-V": 8.739, "Hartree–Fock": 11.85, "MP2": 8.439, "CCSD(T)": 8.834, "ZBL": 15.71, "Kr–C": 6.921, "Molière": 7.634}, {"distance_Å": 2.0, "r²SCAN": 4.013, "LDA": 2.675, "PBE0": 4.005, "ωB97M-V": 3.805, "Hartree–Fock": 6.43, "MP2": 3.803, "CCSD(T)": 3.861, "ZBL": 8.645, "Kr–C": 3.056, "Molière": 3.188}, {"distance_Å": 2.2, "r²SCAN": 1.718, "LDA": 0.585, "PBE0": 1.73, "ωB97M-V": 1.441, "Hartree–Fock": 3.72, "MP2": 1.761, "CCSD(T)": 1.542, "ZBL": 4.902, "Kr–C": 1.363, "Molière": 1.344}, {"distance_Å": 2.4, "r²SCAN": 0.523, "LDA": -0.481, "PBE0": 0.522, "ωB97M-V": 0.168, "Hartree–Fock": 2.227, "MP2": 0.662, "CCSD(T)": 0.305, "ZBL": 2.842, "Kr–C": 0.613, "Molière": 0.572}, {"distance_Å": 2.6, "r²SCAN": -0.166, "LDA": -1.093, "PBE0": -0.195, "ωB97M-V": -0.585, "Hartree–Fock": 1.329, "MP2": -0.019, "CCSD(T)": -0.437, "ZBL": 1.675, "Kr–C": 0.278, "Molière": 0.245}, {"distance_Å": 2.8, "r²SCAN": -0.563, "LDA": -1.434, "PBE0": -0.618, "ωB97M-V": -1.027, "Hartree–Fock": 0.761, "MP2": -0.425, "CCSD(T)": -0.876, "ZBL": 1.0, "Kr–C": 0.127, "Molière": 0.105}], "closest_approach": {"about": "The turning point of a head-on collision with that energy in the centre-of-mass frame, by interpolating each method's energies.", "values": [{"energy_eV": 1, "distance_Å": {"r²SCAN": 2.306, "LDA": 2.147, "PBE0": 2.307, "ωB97M-V": 2.257, "Hartree–Fock": 2.704, "MP2": 2.327, "CCSD(T)": 2.274, "ZBL": 2.8, "Kr–C": 2.277, "Molière": 2.269}, "formulas'_errors_in_%_of_r²SCAN's_distance": {"ZBL": 21.4, "Kr–C": -1.2, "Molière": -1.6}, "of_the_methods_but_Hartree–Fock": {"spread_in_%_of_r²SCAN's_distance": 7.8, "against_ZBL": "all stop the atoms closer together"}}, {"energy_eV": 3, "distance_Å": {"r²SCAN": 2.072, "LDA": 1.978, "PBE0": 2.072, "ωB97M-V": 2.054, "Hartree–Fock": 2.283, "MP2": 2.063, "CCSD(T)": 2.059, "ZBL": 2.38, "Kr–C": 2.005, "Molière": 2.014}, "formulas'_errors_in_%_of_r²SCAN's_distance": {"ZBL": 14.9, "Kr–C": -3.2, "Molière": -2.8}, "of_the_methods_but_Hartree–Fock": {"spread_in_%_of_r²SCAN's_distance": 4.5, "against_ZBL": "all stop the atoms closer together"}}, {"energy_eV": 10, "distance_Å": {"r²SCAN": 1.771, "LDA": 1.72, "PBE0": 1.769, "ωB97M-V": 1.766, "Hartree–Fock": 1.854, "MP2": 1.757, "CCSD(T)": 1.769, "ZBL": 1.95, "Kr–C": 1.711, "Molière": 1.739}, "formulas'_errors_in_%_of_r²SCAN's_distance": {"ZBL": 10.1, "Kr–C": -3.4, "Molière": -1.8}, "of_the_methods_but_Hartree–Fock": {"spread_in_%_of_r²SCAN's_distance": 2.9, "against_ZBL": "all stop the atoms closer together"}}, {"energy_eV": 30, "distance_Å": {"r²SCAN": 1.488, "LDA": 1.469, "PBE0": 1.489, "ωB97M-V": 1.49, "Hartree–Fock": 1.531, "MP2": 1.482, "CCSD(T)": 1.491, "ZBL": 1.597, "Kr–C": 1.449, "Molière": 1.492}, "formulas'_errors_in_%_of_r²SCAN's_distance": {"ZBL": 7.3, "Kr–C": -2.6, "Molière": 0.3}, "of_the_methods_but_Hartree–Fock": {"spread_in_%_of_r²SCAN's_distance": 1.5, "against_ZBL": "all stop the atoms closer together"}}, {"energy_eV": 100, "distance_Å": {"r²SCAN": 1.19, "LDA": 1.182, "PBE0": 1.191, "ωB97M-V": 1.191, "Hartree–Fock": 1.207, "MP2": 1.187, "CCSD(T)": 1.191, "ZBL": 1.256, "Kr–C": 1.173, "Molière": 1.229}, "formulas'_errors_in_%_of_r²SCAN's_distance": {"ZBL": 5.6, "Kr–C": -1.5, "Molière": 3.3}, "of_the_methods_but_Hartree–Fock": {"spread_in_%_of_r²SCAN's_distance": 0.8, "against_ZBL": "all stop the atoms closer together"}}, {"energy_eV": 300, "distance_Å": {"r²SCAN": 0.938, "LDA": 0.935, "PBE0": 0.938, "ωB97M-V": 0.938, "Hartree–Fock": 0.943, "MP2": 0.937, "CCSD(T)": 0.939, "ZBL": 0.986, "Kr–C": 0.934, "Molière": 0.998}, "formulas'_errors_in_%_of_r²SCAN's_distance": {"ZBL": 5.1, "Kr–C": -0.4, "Molière": 6.4}, "of_the_methods_but_Hartree–Fock": {"spread_in_%_of_r²SCAN's_distance": 0.4, "against_ZBL": "all stop the atoms closer together"}}, {"energy_eV": 1000, "distance_Å": {"r²SCAN": 0.691, "LDA": 0.69, "PBE0": 0.691, "ωB97M-V": 0.691, "Hartree–Fock": 0.692, "MP2": 0.691, "CCSD(T)": 0.691, "ZBL": 0.73, "Kr–C": 0.696, "Molière": 0.756}, "formulas'_errors_in_%_of_r²SCAN's_distance": {"ZBL": 5.6, "Kr–C": 0.8, "Molière": 9.5}, "of_the_methods_but_Hartree–Fock": {"spread_in_%_of_r²SCAN's_distance": 0.2, "against_ZBL": "all stop the atoms closer together"}}, {"energy_eV": 3000, "distance_Å": {"r²SCAN": 0.51, "LDA": 0.509, "PBE0": 0.51, "ωB97M-V": 0.51, "Hartree–Fock": 0.51, "ZBL": 0.53, "Kr–C": 0.509, "Molière": 0.553}, "formulas'_errors_in_%_of_r²SCAN's_distance": {"ZBL": 4.0, "Kr–C": -0.2, "Molière": 8.3}, "of_the_methods_but_Hartree–Fock": {"spread_in_%_of_r²SCAN's_distance": 0.1, "against_ZBL": "all stop the atoms closer together"}}]}, "momentum_transfer_cross_section": {"about": "The classical scattering integral of 1 − cos θ over the impact area, at that energy in the centre-of-mass frame, by our own quadrature. A calculated curve counts only where it's positive, so the pair's attraction is left out. The nuclear stopping is the energy that the moving atom loses to one at rest, integrated over the impact area, and so is that area times half its loss in a head-on collision. It's for the elements' mean masses, and leaves out electronic stopping.", "values": [{"energy_eV": 100, "area_Å²": {"r²SCAN": 5.11, "LDA": 5.04, "PBE0": 5.11, "ωB97M-V": 5.13, "MP2": 5.07, "CCSD(T)": 5.13, "ZBL": 5.71, "Kr–C": 4.91, "Molière": 5.32}, "formulas'_errors_in_%_of_r²SCAN's_area": {"ZBL": 11.8, "Kr–C": -3.9, "Molière": 4.2}, "nuclear_stopping": {"Rb on W": {"energy_in_the_laboratory_eV": 146, "eV_Å²": {"r²SCAN": 324.0, "ZBL": 363.0}}, "W on Rb": {"energy_in_the_laboratory_eV": 315, "eV_Å²": {"r²SCAN": 697.0, "ZBL": 780.0}}}}, {"energy_eV": 300, "area_Å²": {"r²SCAN": 3.25, "LDA": 3.23, "PBE0": 3.25, "ωB97M-V": 3.26, "MP2": 3.24, "CCSD(T)": 3.26, "ZBL": 3.59, "Kr–C": 3.2, "Molière": 3.6}, "formulas'_errors_in_%_of_r²SCAN's_area": {"ZBL": 10.3, "Kr–C": -1.6, "Molière": 10.6}, "nuclear_stopping": {"Rb on W": {"energy_in_the_laboratory_eV": 439, "eV_Å²": {"r²SCAN": 619.0, "ZBL": 683.0}}, "W on Rb": {"energy_in_the_laboratory_eV": 945, "eV_Å²": {"r²SCAN": 1330.0, "ZBL": 1470.0}}}}, {"energy_eV": 1000, "area_Å²": {"r²SCAN": 1.83, "LDA": 1.82, "PBE0": 1.83, "ωB97M-V": 1.83, "MP2": 1.82, "CCSD(T)": 1.83, "ZBL": 2.02, "Kr–C": 1.84, "Molière": 2.15}, "formulas'_errors_in_%_of_r²SCAN's_area": {"ZBL": 10.9, "Kr–C": 0.8, "Molière": 17.7}, "nuclear_stopping": {"Rb on W": {"energy_in_the_laboratory_eV": 1465, "eV_Å²": {"r²SCAN": 1160.0, "ZBL": 1280.0}}, "W on Rb": {"energy_in_the_laboratory_eV": 3151, "eV_Å²": {"r²SCAN": 2490.0, "ZBL": 2760.0}}}}, {"energy_eV": 3000, "area_Å²": {"r²SCAN": 1.01, "LDA": 1.01, "PBE0": 1.01, "ωB97M-V": 1.01, "ZBL": 1.11, "Kr–C": 1.02, "Molière": 1.21}, "formulas'_errors_in_%_of_r²SCAN's_area": {"ZBL": 10.0, "Kr–C": 1.0, "Molière": 19.8}, "nuclear_stopping": {"Rb on W": {"energy_in_the_laboratory_eV": 4395, "eV_Å²": {"r²SCAN": 1920.0, "ZBL": 2120.0}}, "W on Rb": {"energy_in_the_laboratory_eV": 9453, "eV_Å²": {"r²SCAN": 4140.0, "ZBL": 4550.0}}}}]}, "electronic_states": {"about": "In r²SCAN. The screening is the energy as a share of the bare nuclei's repulsion. The spin is the excess of electrons with one spin over those with the other, or 2S. Where S² is well over S(S + 1), the determinant mixes several spin states, and its spin needn't be the true ground state's. Other methods' spins are given where their lowest configuration's differs. A dipole is positive if the second atom's end is. The next configuration's energy is over the lowest's, and is given only where one that was run lies within 1 eV. It has to differ in its numbers of σ, π, δ or φ electrons, or of doubly filled orbitals.", "values": [{"distance_Å": 0.35, "screening": 0.0825, "electrons": "40 σ, 46 π, 21 δ, 4 φ", "spin": 3, "S²": 3.76, "highest_filled_level_eV": -2.56, "dipole_D": -2.25, "spin_in_other_methods": {"LDA": 1, "PBE0": 1, "ωB97M-V": 1, "Hartree–Fock": 1}, "next_configuration_eV": 0.06, "starts_tried": 17}, {"distance_Å": 0.4, "screening": 0.0647, "electrons": "40 σ, 47 π, 20 δ, 4 φ", "spin": 1, "S²": 0.76, "highest_filled_level_eV": -3.97, "dipole_D": -0.51, "starts_tried": 14}, {"distance_Å": 0.45, "screening": 0.0513, "electrons": "40 σ, 47 π, 20 δ, 4 φ", "spin": 1, "S²": 0.77, "highest_filled_level_eV": -4.85, "dipole_D": 1.17, "next_configuration_eV": 0.89, "starts_tried": 13}, {"distance_Å": 0.5, "screening": 0.0407, "electrons": "40 σ, 47 π, 20 δ, 4 φ", "spin": 1, "S²": 0.78, "highest_filled_level_eV": -4.92, "dipole_D": -2.48, "starts_tried": 11}, {"distance_Å": 0.6, "screening": 0.0256, "electrons": "40 σ, 47 π, 20 δ, 4 φ", "spin": 1, "S²": 0.76, "highest_filled_level_eV": -4.83, "dipole_D": -2.68, "starts_tried": 11}, {"distance_Å": 0.7, "screening": 0.0169, "electrons": "40 σ, 47 π, 20 δ, 4 φ", "spin": 1, "S²": 0.76, "highest_filled_level_eV": -4.73, "dipole_D": -2.22, "starts_tried": 10}, {"distance_Å": 0.8, "screening": 0.0116, "electrons": "40 σ, 47 π, 20 δ, 4 φ", "spin": 1, "S²": 0.75, "highest_filled_level_eV": -4.64, "dipole_D": -1.7, "starts_tried": 11}, {"distance_Å": 0.9, "screening": 0.00816, "electrons": "40 σ, 47 π, 20 δ, 4 φ", "spin": 1, "S²": 0.75, "highest_filled_level_eV": -4.51, "dipole_D": -1.01, "next_configuration_eV": 0.44, "starts_tried": 13}, {"distance_Å": 1.0, "screening": 0.00575, "electrons": "41 σ, 46 π, 20 δ, 4 φ", "spin": 3, "S²": 3.76, "highest_filled_level_eV": -4.94, "dipole_D": -1.11, "next_configuration_eV": 0.8, "starts_tried": 16}, {"distance_Å": 1.1, "screening": 0.00408, "electrons": "42 σ, 45 π, 20 δ, 4 φ", "spin": 1, "S²": 0.76, "highest_filled_level_eV": -4.18, "dipole_D": -0.79, "starts_tried": 15}, {"distance_Å": 1.2, "screening": 0.00292, "electrons": "42 σ, 45 π, 20 δ, 4 φ", "spin": 1, "S²": 0.76, "highest_filled_level_eV": -4.06, "dipole_D": -0.6, "spin_in_other_methods": {"Hartree–Fock": 3}, "next_configuration_eV": 0.24, "starts_tried": 17}, {"distance_Å": 1.3, "screening": 0.0021, "electrons": "42 σ, 46 π, 19 δ, 4 φ", "spin": 3, "S²": 3.76, "highest_filled_level_eV": -4.32, "dipole_D": -0.36, "next_configuration_eV": 0.61, "starts_tried": 19}, {"distance_Å": 1.4, "screening": 0.00151, "electrons": "42 σ, 46 π, 19 δ, 4 φ", "spin": 3, "S²": 3.77, "highest_filled_level_eV": -3.61, "dipole_D": -0.57, "next_configuration_eV": 0.76, "starts_tried": 16}, {"distance_Å": 1.5, "screening": 0.00109, "electrons": "42 σ, 46 π, 19 δ, 4 φ", "spin": 3, "S²": 3.77, "highest_filled_level_eV": -3.1, "dipole_D": -0.94, "spin_in_other_methods": {"Hartree–Fock": 5}, "next_configuration_eV": 0.34, "starts_tried": 24}, {"distance_Å": 1.6, "screening": 0.000789, "electrons": "42 σ, 46 π, 19 δ, 4 φ", "spin": 3, "S²": 3.77, "highest_filled_level_eV": -2.74, "dipole_D": -1.43, "spin_in_other_methods": {"Hartree–Fock": 5}, "next_configuration_eV": 0.02, "starts_tried": 21}, {"distance_Å": 1.8, "screening": 0.000408, "electrons": "43 σ, 46 π, 18 δ, 4 φ", "spin": 5, "S²": 8.78, "highest_filled_level_eV": -3.0, "dipole_D": -5.74, "spin_in_other_methods": {"LDA": 3, "PBE0": 3, "ωB97M-V": 3}, "next_configuration_eV": 0.08, "starts_tried": 20}, {"distance_Å": 2.0, "screening": 0.000204, "electrons": "43 σ, 46 π, 18 δ, 4 φ", "spin": 5, "S²": 8.8, "highest_filled_level_eV": -3.32, "dipole_D": -6.01, "next_configuration_eV": 0.53, "starts_tried": 17}, {"distance_Å": 2.2, "screening": 9.59e-05, "electrons": "43 σ, 46 π, 18 δ, 4 φ", "spin": 5, "S²": 8.82, "highest_filled_level_eV": -3.42, "dipole_D": -6.28, "next_configuration_eV": 0.93, "starts_tried": 17}, {"distance_Å": 2.4, "screening": 3.18e-05, "electrons": "43 σ, 46 π, 18 δ, 4 φ", "spin": 5, "S²": 8.83, "highest_filled_level_eV": -3.23, "dipole_D": -6.6, "starts_tried": 17}, {"distance_Å": 2.6, "screening": -1.09e-05, "electrons": "43 σ, 46 π, 18 δ, 4 φ", "spin": 5, "S²": 8.84, "highest_filled_level_eV": -3.13, "dipole_D": -6.98, "starts_tried": 18}, {"distance_Å": 2.8, "screening": -4e-05, "electrons": "43 σ, 46 π, 18 δ, 4 φ", "spin": 5, "S²": 8.85, "highest_filled_level_eV": -3.07, "dipole_D": -7.34, "starts_tried": 17}]}, "convergence_with_the_basis": [{"distance_Å": 0.5, "r²SCAN_eV": {"double_zeta": 3234.6, "triple_zeta": 3209.8, "quadruple_zeta": 3206.2}, "triple_over_quadruple_in_%": 0.1}, {"distance_Å": 0.9, "r²SCAN_eV": {"double_zeta": 361.0, "triple_zeta": 357.4, "quadruple_zeta": 355.2}, "triple_over_quadruple_in_%": 0.6}, {"distance_Å": 1.5, "r²SCAN_eV": {"double_zeta": 29.12, "triple_zeta": 28.63, "quadruple_zeta": 28.37}, "triple_over_quadruple_in_%": 0.9}, {"distance_Å": 2.0, "r²SCAN_eV": {"double_zeta": 4.045, "triple_zeta": 4.013, "quadruple_zeta": 3.98}, "triple_over_quadruple_in_%": 0.8}], "against_VASP": {"about": "How close VASP's PAW files can come. These are other runs than those above: r²SCAN without spin and with Fermi smearing of 0.3 eV, for the pair and its atoms, so that both codes treat spin and occupations alike. The values are free energies. VASP had its PBE-made files, a cubic box of 11 Å and the stated cutoff. Its error is against PySCF with all electrons, and includes those of its frozen cores, its overlapping spheres, its cutoff and its box, and that of PySCF's basis. The box's reached 3.5% in tests with Cs, at 3 eV. VASP's error is given as a percentage only where the all-electron repulsion is over 3 eV. A null is a run that didn't converge or finish, as VASP's may not where its spheres overlap far.", "values": [{"distance_Å": 1.1, "all_electrons_eV": 143.5, "VASP_eV": {"Rb_pv and W at 400 eV": 67.21, "Rb_sv and W_sv at 400 eV": 150.2, "Rb_sv_GW and W_sv_GW at 900 eV": 145.0}, "error_in_%": {"Rb_pv and W at 400 eV": -53.2, "Rb_sv and W_sv at 400 eV": 4.6, "Rb_sv_GW and W_sv_GW at 900 eV": 1.0}}, {"distance_Å": 1.2, "all_electrons_eV": 93.22, "VASP_eV": {"Rb_pv and W at 400 eV": 46.62, "Rb_sv and W_sv at 400 eV": 104.2, "Rb_sv_GW and W_sv_GW at 900 eV": 97.88}, "error_in_%": {"Rb_pv and W at 400 eV": -50.0, "Rb_sv and W_sv at 400 eV": 11.7, "Rb_sv_GW and W_sv_GW at 900 eV": 5.0}}, {"distance_Å": 1.3, "all_electrons_eV": 61.24, "VASP_eV": {"Rb_pv and W at 400 eV": 32.66, "Rb_sv and W_sv at 400 eV": 71.01, "Rb_sv_GW and W_sv_GW at 900 eV": 64.99}, "error_in_%": {"Rb_pv and W at 400 eV": -46.7, "Rb_sv and W_sv at 400 eV": 16.0, "Rb_sv_GW and W_sv_GW at 900 eV": 6.1}}, {"distance_Å": 1.4, "all_electrons_eV": 40.35, "VASP_eV": {"Rb_pv and W at 400 eV": 23.16, "Rb_sv and W_sv at 400 eV": 47.22, "Rb_sv_GW and W_sv_GW at 900 eV": 42.52}, "error_in_%": {"Rb_pv and W at 400 eV": -42.6, "Rb_sv and W_sv at 400 eV": 17.0, "Rb_sv_GW and W_sv_GW at 900 eV": 5.4}}, {"distance_Å": 1.5, "all_electrons_eV": 26.46, "VASP_eV": {"Rb_pv and W at 400 eV": 16.48, "Rb_sv and W_sv at 400 eV": 30.67, "Rb_sv_GW and W_sv_GW at 900 eV": 27.47}, "error_in_%": {"Rb_pv and W at 400 eV": -37.7, "Rb_sv and W_sv at 400 eV": 15.9, "Rb_sv_GW and W_sv_GW at 900 eV": 3.8}}, {"distance_Å": 1.6, "all_electrons_eV": 17.17, "VASP_eV": {"Rb_pv and W at 400 eV": 11.6, "Rb_sv and W_sv at 400 eV": 19.54, "Rb_sv_GW and W_sv_GW at 900 eV": 17.6}, "error_in_%": {"Rb_pv and W at 400 eV": -32.4, "Rb_sv and W_sv at 400 eV": 13.8, "Rb_sv_GW and W_sv_GW at 900 eV": 2.5}}, {"distance_Å": 1.8, "all_electrons_eV": 6.829, "VASP_eV": {"Rb_pv and W at 400 eV": 5.45, "Rb_sv and W_sv at 400 eV": 7.591, "Rb_sv_GW and W_sv_GW at 900 eV": 6.983}, "error_in_%": {"Rb_pv and W at 400 eV": -20.2, "Rb_sv and W_sv at 400 eV": 11.2, "Rb_sv_GW and W_sv_GW at 900 eV": 2.3}}, {"distance_Å": 2.0, "all_electrons_eV": 2.363, "VASP_eV": {"Rb_pv and W at 400 eV": 2.291, "Rb_sv and W_sv at 400 eV": 2.711, "Rb_sv_GW and W_sv_GW at 900 eV": 2.463}}, {"distance_Å": 2.2, "all_electrons_eV": 0.497, "VASP_eV": {"Rb_pv and W at 400 eV": 0.706, "Rb_sv and W_sv at 400 eV": 0.7, "Rb_sv_GW and W_sv_GW at 900 eV": 0.571}}, {"distance_Å": 2.4, "all_electrons_eV": -0.331, "VASP_eV": {"Rb_pv and W at 400 eV": -0.131, "Rb_sv and W_sv at 400 eV": -0.205, "Rb_sv_GW and W_sv_GW at 900 eV": -0.27}}]}, "notes_on_the_results": {"doubts": ["At 2.4, 2.6, 2.8 Å a coupled-cluster amplitude is over 0.25, so one determinant describes the pair poorly, and MP2 and CCSD(T) are less sure there."]}, "run_times": ["a free atom's levels in PySCF, in r²SCAN and then Hartree–Fock, to choose its frozen core, 2 runs (1 atoms): 5 to 18 s each on 16 vCPUs (AMD EPYC).", "all-electron runs of a free atom in PySCF: a search of its configurations in r²SCAN, and then LDA, PBE0, ωB97M-V, Hartree–Fock, MP2 and CCSD(T), 2 runs (1 atoms): 30 to 366 s each on 16 vCPUs (AMD EPYC, Intel Xeon).", "all-electron runs of the pair at each distance in PySCF: a search of its configurations in r²SCAN, and then LDA, PBE0, ωB97M-V, Hartree–Fock, MP2 and CCSD(T) (2 atoms): 10,011 s on 32 vCPUs (AMD EPYC).", "a search of the pair's configurations, in all-electron Hartree–Fock in PySCF (2 atoms): 4,802 s on 32 vCPUs (AMD EPYC).", "all-electron runs of a free atom in PySCF, from each high-spin filling of its s and d orbitals: r²SCAN, LDA, PBE0, ωB97M-V, Hartree–Fock, MP2 and CCSD(T) (1 atoms): 236 s on 16 vCPUs (Intel Xeon).", "all-electron r²SCAN single points without spin in PySCF, of the pair and its atoms (2 atoms): 170 s on 16 vCPUs (AMD EPYC)."]}